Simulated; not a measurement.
{"formula": "TaWIr2", "space_group": "Pmmm", "property": "plasma frequency and Fermi velocity", "method": {"name": "r²SCAN", "program": "The DFT code and BoltzTraP2 26.3.1", "known_error": "In our tests on 28 metals, its plasma frequencies missed the measured ones by 13% in the median and were mostly too high, most of all in the magnets Fe and FeSn, at 1.7 and 2.6 times the measured."}, "notes": ["BoltzTraP2 interpolated the bands from 1350 irreducible k-points. The sums over the Fermi surface are at 300 K, without spin–orbit coupling. The plasma frequency is Drude's, unscreened. All electrons are taken to have one mean free path λ, which isn't calculated. Correlations that make electrons heavier are left out."], "values": {"plasma_frequency_eV": 7.22, "rms_fermi_velocity_1e5_m_per_s": 7.16, "resistivity_times_mean_free_path_1e-16_ohm_m2": 7.21, "lowest_plasma_frequency_eV": 7.04, "highest_plasma_frequency_eV": 7.41, "resistivity_times_mean_free_path_along_best_axis_1e-16_ohm_m2": 6.51, "resistivity_times_mean_free_path_along_worst_axis_1e-16_ohm_m2": 7.93}, "structure": {"cell": {"a": 2.807, "b": 3.894, "c": 5.612}, "sites": [["Ta", "1a", 0, 0, 0], ["W", "1c", 0, 0, 0.5], ["Ir", "2t", 0.5, 0.5, 0.2557]], "relaxed_in": "r²SCAN", "starting_structure": "a calculated one from the Alexandria database"}, "ground_state": {"method": "r²SCAN", "program": "dft", "energy_above_hull_meV_per_atom": 73, "magnetic_order": "none"}, "notes_on_the_results": {"notes": ["The plasma frequency is 7.41 eV along a, 7.20 along b and 7.04 along c, with a root mean square of 7.22. On their own k-mesh, these sums have 0.60 states per eV and atom at the Fermi level.", "The resistivity times λ is 6.51 × 10⁻¹⁶ Ω m² along a, 7.35 along c and 7.93 along b, with a harmonic mean of 7.21."]}, "run_times": {"this_property": ["r²SCAN single point with band energies, 4 runs (4 atoms, 700 k-points): from 15 s (bands at 210 k-points) to 21 s (bands at 320 k-points) on 4 vCPUs (Intel Xeon), summing to 75 s.", "r²SCAN single point with band energies (4 atoms, 700 k-points, bands at 1,350 k-points): 10 s on 16 vCPUs (Intel Xeon).", "BoltzTraP2, band interpolation and Boltzmann transport, 3 runs (4 atoms, 6 bands): from 16 s (531 irreducible k-points) to 33 s (1,350 irreducible k-points) on 4 vCPUs (AMD EPYC), summing to 67 s.", "Together these used 12 vCPU-minutes."]}}